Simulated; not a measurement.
{"formula": "ZnIn2Ga", "space_group": "P4/mmm", "property": "Bader charges", "method": {"name": "r²SCAN, with Bader's analysis of the density", "program": "our DFT code", "known_error": "In our tests on over 100 crystals, our DFT code's and VASP's mean charges of an element differed by 0.01 e in the median, and by about 0.3 e at most, in perchlorates, where our DFT code's match a calculation with all the electrons."}, "notes": ["A Bader charge is not an oxidation state: in a salt it's usually smaller, and in an alloy it also counts how the atoms share the space.", "Our own script averages the atoms' charges, and gives any maximum of the density on a bond between two like atoms of a non-metal or metalloid to those atoms.", "Electrons between the atoms, as in an electride, count as an atom's unless the density has a maximum there."], "caution": "The crystal's structure or ground state is in some doubt; see the notes after the results.", "values": {"mean_charges_e": {"Zn": -0.07, "In": 0.08, "Ga": -0.09}, "mean_basin_volumes_Å3": {"Zn": 18.0, "In": 22.8, "Ga": 20.9}}, "structure": {"cell": {"a": 3.181, "c": 8.349}, "sites": [["Zn", "1a", 0, 0, 0], ["In", "2h", 0.5, 0.5, 0.2387], ["Ga", "1b", 0, 0, 0.5]], "relaxed_in": "r²SCAN", "starting_structure": "a calculated one from the Alexandria database"}, "ground_state": {"method": "r²SCAN", "program": "our DFT code", "energy_above_hull_meV_per_atom": 130, "magnetic_order": "none"}, "notes_on_the_results": {"notes": ["The remaining notes are on the crystal's structure and ground state.", "The crystal's relaxation moved far from the starting structure."]}, "run_times": {"this_property": ["Our DFT code, r²SCAN single point with Bader charges (4 atoms, 2,366 k-points): 31 s on 4 vCPUs (Intel Xeon)."]}}